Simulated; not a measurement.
{"formula": "Ti6IrCu", "space_group": "I4/mmm", "property": "Bader charges", "method": {"name": "r²SCAN, with Bader's analysis of the density", "program": "our DFT code", "known_error": "In our tests on over 100 crystals, our DFT code's and VASP's mean charges of an element differed by 0.01 e in the median, and by about 0.3 e at most, in perchlorates, where our DFT code's match a calculation with all the electrons."}, "notes": ["Sites are numbered by element in the order of the structure's list, and are given only where an element's atoms differ by 0.05 e or more.", "A Bader charge is not an oxidation state: in a salt it's usually smaller, and in an alloy it also counts how the atoms share the space.", "Our own script averages the atoms' charges, and gives any maximum of the density on a bond between two like atoms of a non-metal or metalloid to those atoms.", "Electrons between the atoms, as in an electride, count as an atom's unless the density has a maximum there.", "The values leave out spin–orbit coupling."], "values": {"mean_charges_e": {"Ti": 0.53, "Ir": -2.26, "Cu": -0.9}, "charges_of_unlike_sites_e": {"Ti1": 0.31, "Ti2": 0.63}, "mean_basin_volumes_Å3": {"Ti": 14.2, "Ir": 24.8, "Cu": 16.1}}, "structure": {"cell": {"a": 4.283, "c": 13.735}, "sites": [["Ti", "4e", 0, 0, 0.2497], ["Ti", "8g", 0, 0.5, 0.1154], ["Ir", "2a", 0, 0, 0], ["Cu", "2b", 0, 0, 0.5]], "relaxed_in": "r²SCAN", "starting_structure": "a calculated one from the Alexandria database"}, "ground_state": {"method": "r²SCAN", "program": "our DFT code", "energy_above_hull_meV_per_atom": 44, "magnetic_order": "none"}, "run_times": {"this_property": ["Our DFT code, r²SCAN single point with Bader charges (8 atoms, 800 k-points): 25 s on 4 vCPUs (AMD EPYC)."]}}